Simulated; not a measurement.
{"formula": "AuIn2", "space_group": "Fm-3m", "property": "the elastic constants, and the bulk, shear and Young's moduli", "method": {"name": "small strains, starting from the crystal as relaxed in r²SCAN+D3", "program": "our DFT code", "run_in": "r²SCAN+D3", "as_run": ["Our DFT code strained the relaxed crystal, in r²SCAN+D3."], "in_general": "The cell is strained slightly along each independent direction, its atoms are relaxed, and the elastic constants are read from the stresses, in the ground state's own method and magnetic order. The moduli are Hill's means for a dense polycrystal at 0 K. They say how a perfect crystal gives at first, and nothing of when it yields or breaks. Our DFT code, VASP or ABINIT gives the forces and stresses, and our own scripts fit the constants to them. Outside our DFT code they also relax the atoms, and they correct VASP's stress for its cutoff."}, "notes": ["Our DFT code strained the relaxed crystal, in r²SCAN+D3."], "structure": {"cell": {"a": 6.527}, "sites": [["Au", "4a", 0, 0, 0], ["In", "8c", 0.25, 0.25, 0.25]], "relaxed_in": "r²SCAN+D3", "starting_structure": "a measured one from the Crystallography Open Database"}, "values": {"bulk_modulus_in_GPa": 75, "shear_modulus_in_GPa": 23, "Young's_modulus_in_GPa": 64}, "notes_on_the_results": {"notes": ["Elastic constants in GPa (atoms relaxed under strains of about 2%): C₁₁ = 101, C₁₂ = 62.2, C₄₄ = 26.3.", "A polycrystal, by Hill's mean: bulk modulus 75.3 GPa, shear modulus 23.4 GPa, Young's modulus 63.6 GPa, Poisson's ratio 0.36."]}, "run_times": {"this_calculation": ["Our DFT code, r²SCAN+D3 relaxation in a fixed cell for the elastic constants, 2 runs (3 atoms, 16×16×16 k-mesh, 3 steps): 17 to 38 s each on 16 vCPUs (AMD EPYC)."]}}